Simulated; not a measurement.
{"formula": "Ba3In2PaO9", "space_group": "P-3m1", "property": "orbital make-up of the electronic states", "method": {"name": "r²SCAN, with Löwdin's projections of the states", "program": "our DFT code", "known_error": "In our tests on 61 crystals, our DFT code and VASP agreed within 0.05 eV on a centre and 1 point on a share nine times in ten, but another choice of orbitals often changes a share by 10 to 60% of itself, and typically moves a centre by 0.1 eV, or by 0.3 for an early metal's d and 0.7 for a metal's p."}, "notes": ["Our DFT code projects the states on free atoms' orbitals, made orthogonal by Löwdin's method, and our own script averages over energy, so counts and shares are approximate.", "A shell's centre is the mean energy of the middle 80% of its filled states, over all its element's atoms, and its marks are the means around their 10% and 90% points. Its count includes its share of the bonds, so a formally empty shell has one too.", "What a shell has below the lowest energy that is counted, as in the 2s bands of N, O and F, is left out, so its count can be short.", "Energies are from the Fermi level, and states are counted down to −12 eV, or −17 for Ba 5p and In 5s. A shell may have gaps between its marks, so its centre is a mean and needn't be a level. Weight in a distant band can pull a mark far out, and the centre too.", "In reality the 5f states of Pa are much changed by spin–orbit coupling and by correlation, which are left out, so their figures are only a rough guide.", "Densities of states are of both spins, and are converged to about 5%, except beside narrow peaks and in dips. Those at the Fermi level are averaged over about 0.1 eV, so beside a steep edge they take in its tail.", "The rest of the states lies in shells that aren't named, such as most elements' outer s, or in no orbital, as between the atoms. Most metals' empty p shells aren't projected on, so their neighbours' counts and shares take in part of that weight.", "The empty d shell of Ba is projected on for the shares, and not for the counts.", "The d shells of Ba and Pa are wide enough to take in part of the neighbours' states, so their weight in the filled states and at the Fermi level can be too high.", "These states are calculated without spin–orbit coupling, which would split Ba 5p and In 5p.", "The remaining notes are on the crystal's structure and ground state.", "Few compounds of Pa have been made, so a missing competing phase is likelier than usual.", "Without a U, r²SCAN can turn an insulating oxide or halide with moments into a metal.", "r²SCAN can give a metal moments that are too large, or that the real one lacks, and can choose the wrong order."], "caution": "The crystal's structure or ground state is in some doubt; see the notes after the results.", "values": {"filled_shells": {"Ba 5p": {"electrons_per_atom": 5.9, "centre_eV": -10.95, "lower_mark_eV": -11.1, "upper_mark_eV": -10.5}, "In 5s": {"electrons_per_atom": 0.5, "centre_eV": -4.88, "lower_mark_eV": -8.2, "upper_mark_eV": -2.8}, "In 5p": {"electrons_per_atom": 0.7, "centre_eV": -2.98, "lower_mark_eV": -6.2, "upper_mark_eV": -1.3}, "Pa 6d": {"electrons_per_atom": 1.8, "centre_eV": -2.97, "lower_mark_eV": -6.4, "upper_mark_eV": -2.1}, "Pa 5f": {"electrons_per_atom": 1.6, "centre_eV": -1.83, "lower_mark_eV": -3.0, "upper_mark_eV": -0.7}, "O 2p": {"electrons_per_atom": 4.9, "centre_eV": -1.7, "lower_mark_eV": -3.7, "upper_mark_eV": -0.5}}, "states_at_the_fermi_level_per_eV_per_atom": 0.33, "mean_states_per_eV_per_atom_in_ranges_from_the_fermi_level": {"−1.5 to 0 eV": 1.02, "−0.3 to 0 eV": 0.61, "0 to 0.3 eV": 0.22, "0 to 1.5 eV": 0.044}, "shares_at_the_fermi_level_percent": {"O 2p": 88, "Pa 5f": 3, "Ba 5d": 1, "the rest": 7}, "states_at_the_fermi_level_per_eV_per_atom_of_its_element": {"Ba 5d": 0.014, "In 5s": 0.002, "In 5p": 0.011, "Pa 6d": 0.008, "Pa 5f": 0.16, "O 2p": 0.49}}, "structure": {"cell": {"a": 6.032, "c": 7.481}, "sites": [["Ba", "1a", 0, 0, 0], ["Ba", "2d", "1/3", "2/3", 0.3069], ["In", "2d", "1/3", "2/3", 0.8351], ["Pa", "1b", 0, 0, 0.5], ["O", "3e", 0.5, 0, 0], ["O", "6i", 0.166, 0.834, 0.6685]], "relaxed_in": "r²SCAN", "starting_structure": "a calculated one from the Alexandria database"}, "ground_state": {"method": "r²SCAN", "program": "our DFT code", "energy_above_hull_meV_per_atom": 44, "magnetic_order": "ferromagnetic", "kind_of_order_is_decided_in_this_method": false}, "notes_on_the_results": {"notes": ["Within 1.5 eV of the Fermi level the density of states, per eV and atom and averaged over about 0.1 eV, is highest (1.40) at −1.45 eV. It stays above half of that from −2.23 to −0.18 eV, which reaches beyond those 1.5 eV. Within 1.5 eV of the Fermi level it is lowest (0.000) at the upper end of that range.", "The remaining notes are on the crystal's structure and ground state.", "The magnetic order is undecided, since the lowest states are too close to rank with confidence.", "The ground state's Fermi level lies about 0.3 eV below a gap of about 3.3 eV, with 1 hole between them for every 15 atoms.", "Spin–orbit coupling takes the ground state's density of states at the Fermi level from 0.33 to 0.50 per eV per atom.", "Spin–orbit coupling takes the ground state's largest spin moment from 0.18 to 0.08 μB."]}, "run_times": {"this_property": ["Our DFT code, r²SCAN single point with density of states, 2 runs (15 atoms, 245 k-points, 1,521-point k-mesh for the density of states, spin-polarised): 55 to 88 s each on 16 vCPUs (Intel Xeon).", "Of these, the runs added for the analysis of the shells (methods run: r²SCAN) used 23 vCPU-minutes.", "Of these, the runs added for the analysis of the Fermi level (methods run: r²SCAN) used 15 vCPU-minutes.", "A calculation may also rest on runs that weren't added for it."]}}